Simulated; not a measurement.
{"formula": "Mg2GeSiN4", "space_group": "Pmn2_1", "property": "point defect", "of": {"defect": "Si on Ge's site"}, "method": {"name": "r²SCAN supercell at one k-point, searched from several starting structures in PBEsol, corrected for its size, and set against HSE06's band edges", "program": "VASP 6.6.1, with our DFT code for the band edges and the permittivity, and pydefect 0.10.1 for the correction", "known_error": "This sort of defect wasn't checked systematically, but donors' levels deeper than 0.1 eV were 0.4 eV from measured ones on average, and anion vacancies' 0.6 eV; formation energies were 0.5 eV off for Schottky and Frenkel pairs, nearly all in halides, and a like calculation of neutral oxygen vacancies was 0.8 eV off."}, "notes": ["Charges from +2 to −2 were calculated, in a supercell of 64 atoms whose images lie 9.8 Å apart. There, at one mean-value k-point, away from Γ, VASP relaxed 17 defect structures with PBEsol, and then, with r²SCAN, the best at each charge that the defect held. A relaxation stops, often at its first step in the second functional, once it is predicted to gain under 4 meV more in the first or 8 meV in the second, and that gain is counted. One that runs out of steps may have up to 50 meV left. The size correction (after Kumagai and Oba) uses a static permittivity of 7.2 to 9.1 by axis.", "An electron that might trap itself beside it wasn't sought. Only the nearest neighbours are listed, so longer bonds may be left out. HSE06 often makes so wide a gap too narrow, by a few tenths of an eV or, in the widest, by over 2 eV, so levels may lie further from one edge or both than is given, and one just inside the true gap may be missed. The edges' error also passes into the formation energies of charged states, and of those with a shallow or localised carrier.", "The remaining notes are on the crystal's structure and ground state.", "The gap in r²SCAN is typically 20 to 30% too narrow, by our tests."], "caution": "Some of these results are doubtful; see the notes after them.", "values": {"host_band_gap_eV": 3.97, "stable_charges": [0], "transition_levels": [], "formation_energy_with_fermi_level_at_valence_band_top_eV": {"0": 0.15}, "formation_energy_with_fermi_level_in_mid_gap_eV": 0.15, "growth_for_these_energies": {"favours_the_defect": "most", "chemical_potentials_from_elements_at_0_K_eV": {"Si": -2.54, "Ge": 0.0}, "in_equilibrium_with": ["the phases into which the crystal would decompose, in its place", "solid MgGeN₂ from the Materials Project", "solid MgSiN₂ from the Materials Project"]}}, "structure": {"cell": {"a": 6.137, "b": 5.701, "c": 5.083}, "sites": [["Mg", "4b", 0.2497, 0.1688, 0], ["Ge", "2a", 0, 0.3494, 0.4904], ["Si", "2a", 0, 0.657, 0.99], ["N", "2a", 0, 0.377, 0.1261], ["N", "2a", 0, 0.6393, 0.6487], ["N", "4b", 0.2395, 0.8121, 0.0858]], "relaxed_in": "r²SCAN", "starting_structure": "a calculated one from the Alexandria database"}, "ground_state": {"method": "r²SCAN", "program": "our DFT code", "energy_above_hull_meV_per_atom": 55, "magnetic_order": "none"}, "notes_on_the_results": {"notes": ["Aligned by the mean electrostatic potential, HSE06's valence-band top lies 0.70 eV below r²SCAN's, and its conduction-band bottom 0.18 eV above r²SCAN's, whose gap is 3.09 eV with the supercell's settings. Unless it is said below, a deep level stays put while those edges move, so its depth changes by that edge's shift.", "At a charge of 0, it has 4 N at 1.74 to 1.80 Å, where Ge had 4 N at 1.84 to 1.91 Å. At a charge of +1 the defect has the localised hole. 33% of its orbital is on one N, with 44% in all on three more N, up to 6.1 Å away. The first N's 2 bonds to Si, of 1.75 Å, lengthen by 0.04 Å, and its 2 bonds to Mg, of 2.05 Å, lengthen by 0.05 Å.", "These energies put the crystal 55 meV per atom above its competing phases of other formulas, so it is taken as level with them, which narrows the chemical potentials' range or fixes them.", "The following capture's numbers are only for information, and aren't settled, since the energy of one of its two charges isn't. At a charge of +1 the defect can capture an electron from the conduction-band bottom, which frees 3.69 eV. The atoms then move, by 0.8 amu^½ Å in mass-weighted distance, and give 0.42 eV to phonons, so the emission peaks at 3.27 eV. Of that relaxation, 0.19 eV is the correction for the cell's size, mostly for the ions' polarisation beyond it. The motion and its forces are only those within the cell. By the forces that set off that motion, the phonons' mean energy is 77 meV, and so the Huang–Rhys factor is 5.5. That makes the band 0.42 eV wide at half its height in the cold, and 0.45 eV at 300 K. The two states' parabolas cross 6.3 eV up, which is the classical barrier to capture without light. Any error in HSE06's gap passes into these energies.", "A hole traps itself beside it by 0.28 eV, and in the perfect crystal by perhaps 0.25 eV, so the defect hardly binds it, and the energy and levels at a charge of +1 aren't counted.", "These numbers aren't settled, and are only for information. With the Fermi level at the valence-band top, the formation energy came out at 2.73 eV at a charge of +2 and −0.13 eV at +1. A localised carrier's energy is from an orbital of the distorted cell without it, and moves with its band edge from r²SCAN to HSE06. Counted from the valence-band top, the runs put the level (+1/0) at 0.28 eV.", "N₂ is taken as no richer than at 1000 K and 1 bar, and all else is at 0 K. No growth is in equilibrium with so unstable a crystal. Its own atoms' chemical potentials are on average 0.05 eV higher than those that are used, and one element's may be many times that, which would shift the formation energies, but not the levels."]}, "run_times": {"this_property": ["Our DFT code, r²SCAN single point (16 atoms, 54 k-points): 10 s on 4 vCPUs (Intel Xeon 6975P-C).", "Our DFT code, HSE06 single point (16 atoms, 36 k-points): 36 s on 16 vCPUs (Intel Xeon).", "Our DFT code, r²SCAN single point with band energies (16 atoms, 108 k-points, bands at 4 k-points): 10 s on 4 vCPUs (AMD EPYC 9R45).", "Our DFT code, r²SCAN DFPT Γ-point phonons, permittivity and Born charges with their ground state (16 atoms, 54 k-points, further k-points of its own for the field's response): 78 s on 4 vCPUs (AMD EPYC 9R45).", "pydefect, finite-size charge corrections, 17 runs: 2 to 4 s each on 4 vCPUs (AMD EPYC), summing to 45 s.", "Its runs, timed or not, include those on the perfect crystal, and any on an element, but not those behind its hull of competing phases."]}}